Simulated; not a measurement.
{"formula": "VO2", "space_group": "C2/m", "property": "core-level binding energy in X-ray photoemission", "of": {"line": "O 1s"}, "method": {"name": "HSE06 without the valence electrons' spin–orbit coupling, with a core electron taken out of one atom in a supercell of 72 atoms, and the valence electrons relaxed (ΔSCF)", "program": "dft", "known_error": "In our tests without moments, this calculation in HSE06 missed 25 measured lines of B to Ti by 0.45 eV on average, mostly on the low side."}, "notes": ["The spins were started in the crystal's ferromagnetic order, but without its U.", "Counted from the valence band's top, an energy tells as much of that top as of the atom's charge, and a spectrum that is counted from the Fermi level would lie higher.", "The sites of O are numbered as the structure lists them, and a value without a site is the mean over its atoms.", "The energies are the calculation's own, with no measured line to set their scale. In the supercell, the DFT code's search for a lower state of the electrons was off. Satellites, vibrations and surfaces are left out.", "The remaining notes are on the crystal's structure and ground state.", "A real form can lie above another if it is made at high pressure or temperature. DFT can also misrank two forms, as r²SCAN puts rutile above anatase, and hcp Co above bcc.", "r²SCAN+U can choose the wrong magnetic order, or give one to a crystal that really has none.", "A U can give moments to a compound with one d electron that really has none, as it does the metal SrVO₃, and VO₂, whose ions really pair."], "caution": "The crystal's structure or ground state is in some doubt; see the notes after the results.", "values": {"binding_energy_from_the_valence_band_top_eV": 527.12, "binding_energy_from_the_valence_band_top_by_site_eV": {"O1": 527.02, "O2": 527.33, "O3": 527.06}, "counted_from": "the valence band's top"}, "structure": {"cell": {"a": 8.878, "b": 5.993, "c": 4.458, "beta": 90.48}, "sites": [["V", "4g", 0, 0.2396, 0], ["V", "4i", 0.2582, 0, 0.4866], ["O", "4i", 0.0972, 0, 0.7979], ["O", "4i", 0.3956, 0, 0.1997], ["O", "8j", 0.149, 0.2561, 0.2984]], "relaxed_in": "r²SCAN+U (U = 1 eV on V)", "starting_structure": "a calculated one from the Materials Project"}, "ground_state": {"method": "r²SCAN+U", "program": "dft", "energy_above_hull_meV_per_atom": 9, "magnetic_order": "ferromagnetic", "kind_of_order_is_decided_in_this_method": false}, "notes_on_the_results": {"notes": ["The hole leaves the supercell charged. The DFT code adds 0.22 eV for its periodic images, with the electrons' permittivity of 9.8 to 11.6 that it gives in PBEsol+U.", "The remaining notes are on the crystal's structure and ground state.", "The crystal lies 9 meV per atom above another structure of this formula, one from our own calculations in space group P2_1/c.", "The magnetic order is undecided, since the lowest states are too close to rank with confidence.", "The gap depends on the order: in r²SCAN+U and on the same k-points, another state, with opposed spins and no net moment, has a gap that is 0.49 eV wider."]}, "run_times": {"this_property": ["HSE06 single point (12 atoms, 96 k-points, spin-polarised): 2.5 min on 16 vCPUs (AMD EPYC).", "PBEsol+U DFPT permittivity and Born charges with their ground state (12 atoms, 256 k-points, 512-point k-mesh for the field's response in a reduced basis, 1,024-point k-mesh for the sum of the electric susceptibility, spin-polarised): 2.8 min on 16 vCPUs (AMD EPYC).", "pydefect, image-charge correction: 2 s on 4 vCPUs (Intel Xeon).", "HSE06 ΔSCF core-level binding energy from a ground state and a core-hole run, 3 runs (72 atoms, 16 k-points, spin-polarised): 1.7 to 4.3 h each on 32 vCPUs (AMD EPYC), summing to 8.7 h.", "r²SCAN+U single point (12 atoms, 96 k-points, spin-polarised): 15 s on 4 vCPUs (AMD EPYC).", "r²SCAN+U single point (12 atoms, 216 k-points, spin-polarised): 8 s on 16 vCPUs (AMD EPYC).", "r²SCAN single point (12 atoms, 96 k-points, spin-polarised): 23 s on 4 vCPUs (AMD EPYC).", "r²SCAN ΔSCF core-level binding energy from a ground state and a core-hole run, 3 runs (72 atoms, 36 k-points, spin-polarised): 5.8 to 7.2 min each on 16 vCPUs (AMD EPYC), summing to 20 min.", "Together these used 285 vCPU-hours."]}}